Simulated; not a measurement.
{"formula": "CsRb2LaCl6", "space_group": "R3", "property": "effective masses", "method": {"name": "r²SCAN+rVV10 without spin–orbit coupling or phonons, as the bare bands' conductivity masses, averaged over each edge's carriers at 300 K", "program": "The DFT code and BoltzTraP2 26.3.1"}, "notes": ["A carrier's mass is the harmonic mean over directions.", "The distance to the next band is the least at one k-point, among the states within 0.1 eV of the edge.", "A density-of-states mass gives the effective density of states at 300 K, and can lie under the conductivity mass where a band isn't parabolic.", "Values are capped at 50 mₑ. A heavier mass is only rough, and the interpolation's noise can make it far too light.", "Coordinates of k are in the reciprocal axes of the conventional cell.", "The remaining notes are on the crystal's structure and ground state.", "The gap of a halide in r²SCAN+rVV10 is typically 25 to 35% too narrow, by our tests."], "caution": "Some of these results are doubtful; see the notes after them.", "structure": {"cell": {"a": 8.137, "c": 20.221}, "sites": [["Cs", "3a", 0, 0, 0], ["Rb", "3a", 0, 0, 0.2143], ["Rb", "3a", 0, 0, 0.7287], ["La", "3a", 0, 0, 0.514], ["Cl", "9b", -0.0076, 0.7325, 0.6028], ["Cl", "9b", 0.057, 0.3498, 0.1122]], "relaxed_in": "r²SCAN+rVV10", "starting_structure": "a calculated one from the Alexandria database"}, "values": {"electron_mass_mₑ": "over 50", "electron_density_of_states_mass_mₑ": 37, "effective_density_of_conduction_states_at_300_K_per_cm3": 5.6e+21, "conduction_bottom_at": "zone-boundary point k = (0.5, 0, 0.5)", "distance_to_the_next_conduction_band_eV": 0.06, "hole_mass_mₑ": 26, "hole_masses_by_direction_mₑ": {"in the ab plane": 25, "along c": 28}, "hole_density_of_states_mass_mₑ": 25, "effective_density_of_valence_states_at_300_K_per_cm3": 3.1e+21, "valence_top_at": "near k = (0.6, −0.47, 0.27)", "distance_to_the_next_valence_band_eV": 0.0}, "ground_state": {"method": "r²SCAN+rVV10", "program": "dft", "energy_above_hull_meV_per_atom": 77, "magnetic_order": "none"}, "notes_on_the_results": {"notes": ["The conduction band comes within 0.02 eV of its bottom at a point near k = (0.6, −0.47, 0.27) too.", "Electrons, whose edge lies at the zone-boundary point k = (0.5, 0, 0.5): 3400 mₑ in all directions. Their band comes within 0.02 eV of that edge at a point near k = (0.6, −0.47, 0.27), where the gap counts as direct. Their density-of-states mass, with all bands and valleys, is 36.6 mₑ. At the edge's own wavevector, the next band lies 0.08 eV higher. Among the states within 0.1 eV of the edge, that vertical distance falls to about 0.06 eV.", "HSE06 puts the conduction bottom at Γ, so the electrons' masses may differ from these."], "on_the_method": {"known_error": "We have no test on bands as narrow as its electrons' and holes', whose masses depend strongly on the functional, and whose real carriers often hop as small polarons."}}, "run_times": {"this_property": ["r²SCAN+rVV10 single point with band energies, 2 runs (10 atoms, 3×3×3 k-mesh): 11 s (bands at 23 k-points) and 11 s (bands at 1 k-point) on 4 vCPUs.", "r²SCAN+rVV10 single point with band energies, 3 runs (10 atoms, 3×3×3 k-mesh): from 15 s (bands at 147 k-points) to 34 s (bands at 320 k-points) on 16 vCPUs (Intel Xeon), summing to 78 s.", "BoltzTraP2, band interpolation and Boltzmann transport (10 atoms, 17 bands, 138 irreducible k-points): 7 s on 4 vCPUs (AMD EPYC).", "Together these used 23 vCPU-minutes."]}}